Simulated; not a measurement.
{"formula": "NaCa3SbO6", "space_group": "R-3c", "property": "Mössbauer parameters", "of": {"nucleus": "121Sb"}, "method": {"name": "r²SCAN", "program": "dft", "known_error": "In our tests its isomer shifts missed 16 measured ones by 0.5 mm/s on average, and its quadrupole couplings missed 83 measured ones of various elements, three of them Sb's, by 10% in the median."}, "notes": ["The parameters are for atoms at rest. Velocities are for the γ ray of 37.13 keV. The coupling is eQVzz, for the ground level's tabulated quadrupole moment Q of −543 mb (Stone, IAEA, INDC(NDS)-0833, 2021).", "The isomer shift is against InSb, from the density at the nucleus by a straight line that is fitted to the measured shifts of 16 sites. In our tests that line put InSb itself at +0.47 mm/s, and not at zero. How well it ranks similar crystals hasn't been tested.", "Spin–orbit coupling is left out, which can move the gradients at and beside Sb. In our tests it moved some heavy elements' by next to nothing, and Bi's in Bi₂Se₃ by over half.", "The remaining notes are on the crystal's structure and ground state.", "The gap in r²SCAN is typically 20 to 30% too narrow, by our tests."], "values": {"sites": {"Sb": {"isomer_shift_mm_per_s": 7.96, "quadrupole_coupling_mm_per_s": -0.14, "Vzz_1e21_V_per_m2": 0.32, "asymmetry": 0, "Vzz_axis": "along c"}}}, "structure": {"cell": {"a": 9.391, "c": 11.206}, "sites": [["Na", "6a", 0, 0, 0.25], ["Ca", "18e", 0.3443, 0, 0.25], ["Sb", "6b", 0, 0, 0], ["O", "36f", 0.0358, 0.1905, 0.3998]], "relaxed_in": "r²SCAN", "starting_structure": "a guess, made by putting other elements into another crystal's structure, and relaxing or resizing it with learned potentials"}, "ground_state": {"method": "r²SCAN", "program": "dft", "energy_above_hull_meV_per_atom": 0, "magnetic_order": "none"}, "notes_on_the_results": {"notes": ["By Löwdin's projections, Sb's valence shell holds 0.97 s and 1.88 p electrons, of which the p orbital along the axis of Vzz holds 0.64 electrons, and the two across it 0.62 each on average. These counts move charge from anions to cations, so they compare only between sites with like neighbours, and to about 0.03 electron. In our tests an imbalance of under 0.2 electron followed the gradient poorly. In a few test crystals an s electron was worth about −19 mm/s of shift, and a p electron +1."]}, "run_times": {"this_property": ["r²SCAN single point with electric field gradients (22 atoms, 128 k-points): 10 s on 4 vCPUs (AMD EPYC).", "r²SCAN single point (22 atoms, 128 k-points): 15 s on 4 vCPUs (AMD EPYC).", "Together these used 1.7 vCPU-minutes."]}}